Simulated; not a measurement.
{"formula": "BaZn2Ga", "space_group": "R-3m", "property": "electric field gradients and quadrupole couplings", "method": {"name": "r²SCAN", "program": "dft", "known_error": "In our tests on 74 crystals, 83 quadrupole couplings of various elements lay typically 10% from the measured ones, and within 25% four times in five, though small ones can be far off."}, "notes": ["The gradients are for atoms at rest. Vzz is the tensor's principal value of largest size. A coupling is the size of eQVzz/h, for the isotope's tabulated quadrupole moment Q (Stone, IAEA, INDC(NDS)-0833, 2021)."], "caution": "Some of these results are doubtful; see the notes after them.", "values": {"sites": {"Ba": {"Vzz_1e21_V_per_m2": -7.94, "asymmetry": 0.0, "isotope": "137Ba", "quadrupole_coupling_size_MHz": 45.3, "highest_NQR_line_MHz": 22.7}, "Zn": {"Vzz_1e21_V_per_m2": 4.75, "asymmetry": 0.0, "isotope": "67Zn", "quadrupole_coupling_size_MHz": 14.0, "highest_NQR_line_MHz": 4.2}, "Ga": {"Vzz_1e21_V_per_m2": 2.37, "asymmetry": 0.0, "Vzz_axis": "along c", "isotope": "69Ga", "quadrupole_coupling_size_MHz": 9.8, "highest_NQR_line_MHz": 4.9}}}, "structure": {"cell": {"a": 4.376, "c": 17.793}, "sites": [["Ba", "3a", 0, 0, 0], ["Zn", "6c", 0, 0, 0.1989], ["Ga", "3b", 0, 0, 0.5]], "relaxed_in": "r²SCAN", "starting_structure": "a calculated one from the Alexandria database"}, "ground_state": {"method": "r²SCAN", "program": "dft", "energy_above_hull_meV_per_atom": 101, "magnetic_order": "none"}, "notes_on_the_results": {"notes": ["By Löwdin's projections, Ga's p orbital along the axis of Vzz holds 1.08 electrons, and the two across it 1.11 each on average. These counts move charge from anions to cations, so they compare only between sites with like neighbours, and to about 0.03 electron. In our tests an imbalance of under 0.2 electron followed the gradient poorly.", "At Ba and Zn, a coarser mesh of k-points may change the gradient by up to a quarter, or by 0.04 × 10²¹ V/m² where it is small."]}, "run_times": {"this_property": ["r²SCAN single point with electric field gradients, 2 runs (4 atoms): 13 s (5,324 k-points) and 18 s (12,800 k-points) on 16 vCPUs (Intel Xeon).", "r²SCAN single point (4 atoms, 2,560 k-points): 52 s on 4 vCPUs (Intel Xeon).", "Together these used 12 vCPU-minutes."]}}